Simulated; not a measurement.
{"material": "amorphous In₅₀Sn₂₄Zn₁₇Al₉ oxide", "family": "amorphous oxide semiconductors", "design": {"base": "In", "second": "Zn", "second_percent": 17, "third": "Sn", "third_percent": 24, "fourth": "Al", "fourth_percent": 9}, "nominal_atomic_percent": {"Al": 3.55, "In": 19.72, "O": 60.55, "Sn": 9.47, "Zn": 6.71}, "method": "One cell of this glass, which learned potentials quenched from the melt and DFT then relaxed. One cell's values scatter about the glass's. Springs kept the hot anions from pairing. So fast a quench leaves more disorder than a real glass has, and the composition may really crystallise or unmix. VASP then calculated the cells in r²SCAN+rVV10 at one k-point, without spin. A cell counts as relaxed if no force is over 0.15 eV/Å. A learned potential proposes how the ions follow a strain or a field, and directions in which it slides are pinned. That can leave one cell's modulus a fifth too high. The moduli are Voigt's averages, an upper bound. Neighbours are counted within 1.32 times the cation's usual distance to its three nearest anions, and their means are over the cations. The mean bond length averages each kind of bond's median. The formation energy is from the elements' crystals and molecules, whose runs had their own cutoff and k-meshes, with no correction. The electrons' responses are plain r²SCAN's. ε∞ is from our DFT code, by perturbation theory on a 3×3×3 mesh, with the cells as VASP had relaxed them. The ions' part of κ is VASP's, with Born charges from a finite field at one k-point. The spectrum is VASP's, of independent electrons on a 3×3×3 mesh, with the empty bands raised by HSE06's shift. Tauc's line is fitted where α is 30,000 to 200,000 per cm, and no gap is given where it ends well below the cells' lowest transitions. The index is at 633 nm, from our DFT code's ε∞, with that spectrum's dispersion.", "check_against_measurements": {"summary": "Against measurements on dense films and bulk glasses of oxides and oxynitrides, this method's mean error, and its root-mean-square error in a change, were: density 1% low and 5% (45 cases); Young's modulus 18% low and 21% (29 cases); index 1% high and 3% (34 cases); dielectric constant κ 3% low and 37% (76 cases); Tauc gap 13% low and 23% (31 cases, and 1 with no value). Over amorphous materials of all sorts, they were 1% high and 2% for 50 bond lengths, and 1% high and 13% for 53 coordination numbers. No formation energy or thermal conductivity was compared. Those cases had ε∞ from VASP's finite field at one k-point, so the index and κ with our DFT code's ε∞ haven't been compared with measurements.", "properties": {"density": {"bar": "met", "least_change_taken_as_resolved": "12%"}, "Young's modulus": {"bar": "missed, with an error in a change of 21% (23% among films), against a bar of 11% and 64% for predicting no change", "least_change_taken_as_resolved": "26%"}, "refractive index": {"bar": "missed, with an error in a change of 4.1% among films, against a bar of 3.5% and 19% for predicting no change", "least_change_taken_as_resolved": "7%"}, "dielectric constant κ": {"bar": "missed, with an error in a change of 37% (45% among films), against a bar of 15% and 90% for predicting no change", "least_change_taken_as_resolved": "57%"}, "mean bond length": {"bar": "missed, with an error in a change of 2.7% among films, against a bar of 2% and 22% for predicting no change", "least_change_taken_as_resolved": "4%"}, "mean coordination number": {"bar": "missed, with an error in a change of 13% (15% among films), against a bar of 10% and 69% for predicting no change", "least_change_taken_as_resolved": "17%"}}}, "atoms_in_the_cell": {"Al": 3, "In": 19, "O": 60, "Sn": 10, "Zn": 7}, "density_g_per_cm3": 6.406, "youngs_modulus_gpa": 104.269, "mean_coordination": 5.41, "mean_bond_length_angstrom": 2.086, "formation_energy_ev_per_atom": -1.854, "static_dielectric_constant": 15.291, "refractive_index": 2.116, "bulk_modulus_gpa": 89.651, "shear_modulus_gpa": 39.914, "electronic_dielectric_constant": 4.249, "hse06_gap_between_levels_at_gamma_ev": 2.298, "failures": [], "structure_from_the_learned_potential": {"cubic_cell_side_angstrom": 10.841, "positions_angstrom": {"Al": [[1.561, 9.475, 9.504], [2.397, 10.703, 6.101], [6.131, 0.111, 10.061]], "In": [[3.326, 10.326, 2.911], [5.495, 2.042, 1.785], [8.386, 6.057, 4.608], [4.952, 7.123, 5.698], [6.666, 7.427, 8.784], [6.336, 9.628, 3.856], [6.75, 4.607, 10.539], [4.792, 1.508, 5.084], [0.42, 0.044, 1.314], [10.377, 3.394, 5.516], [10.127, 7.154, 7.477], [0.826, 4.671, 10.172], [10.138, 10.557, 6.022], [6.915, 7.092, 1.637], [2.808, 4.237, 7.458], [9.111, 9.8, 9.875], [1.733, 5.484, 4.527], [2.019, 2.879, 2.34], [3.459, 2.264, 9.988]], "O": [[9.465, 1.506, 5.144], [7.508, 3.054, 6.946], [5.177, 0.373, 2.969], [6.122, 10.773, 5.645], [10.345, 0.914, 10.323], [3.781, 5.794, 4.389], [9.592, 8.49, 5.774], [4.538, 8.578, 4.238], [10.84, 9.075, 2.562], [1.005, 0.787, 6.773], [7.748, 0.34, 10.726], [5.724, 6.703, 10.524], [6.323, 0.502, 8.359], [3.262, 9.136, 6.827], [1.738, 5.75, 8.603], [0.224, 6.275, 0.754], [0.741, 8.615, 8.16], [5.159, 3.565, 0.344], [1.664, 2.978, 8.983], [10.134, 2.909, 7.651], [2.72, 9.235, 1.254], [1.948, 0.318, 9.429], [10.345, 3.62, 0.624], [8.048, 3.109, 9.702], [8.046, 10.688, 3.364], [1.09, 9.797, 5.093], [6.047, 8.319, 7.042], [6.962, 5.329, 8.502], [6.441, 5.674, 5.19], [2.974, 0.604, 4.575], [10.233, 6.421, 3.748], [8.673, 8.024, 8.825], [1.493, 3.952, 5.904], [7.533, 2.555, 1.696], [1.877, 7.352, 3.338], [3.899, 6.224, 7.212], [2.157, 0.951, 1.799], [7.658, 7.861, 3.481], [3.807, 0.759, 6.981], [8.166, 5.569, 0.935], [9.423, 0.157, 7.996], [5.502, 5.587, 2.408], [4.817, 0.921, 0.045], [4.351, 3.506, 8.586], [6.405, 2.598, 4.024], [9.861, 1.367, 2.113], [3.19, 6.718, 1.057], [9.336, 5.404, 6.433], [0.359, 9.201, 10.797], [4.551, 3.503, 5.808], [1.136, 6.943, 6.037], [5.54, 9.288, 9.667], [9.878, 5.598, 9.114], [8.513, 8.418, 0.671], [8.99, 3.914, 3.886], [2.901, 8.317, 9.537], [5.393, 8.547, 1.754], [2.477, 3.789, 0.505], [4.024, 3.181, 2.94], [0.783, 4.098, 3.311]], "Sn": [[8.974, 2.128, 0.375], [0.302, 8.108, 4.465], [8.333, 1.902, 3.506], [0.444, 1.444, 8.542], [1.313, 7.757, 1.42], [4.314, 8.217, 0.111], [5.27, 4.388, 4.088], [8.692, 4.276, 8.083], [5.12, 10.119, 7.282], [2.392, 7.443, 7.68]], "Zn": [[4.07, 7.156, 2.906], [4.011, 4.931, 1.07], [9.337, 6.761, 10.678], [8.856, 9.212, 2.416], [10.034, 4.767, 2.228], [5.775, 3.656, 7.372], [7.898, 1.327, 7.606]]}}, "structure_relaxed_by_dft": {"cubic_cell_side_angstrom": 10.806, "positions_angstrom": {"Al": [[1.549, 9.438, 9.465], [2.394, 10.666, 6.086], [6.115, 0.115, 10.042]], "In": [[3.306, 10.268, 2.935], [5.462, 2.031, 1.807], [8.356, 6.041, 4.596], [4.929, 7.132, 5.677], [6.631, 7.376, 8.727], [6.321, 9.612, 3.863], [6.714, 4.575, 10.519], [4.771, 1.524, 5.099], [0.432, 0.037, 1.299], [10.356, 3.383, 5.49], [10.109, 7.107, 7.454], [0.829, 4.645, 10.13], [10.103, 10.505, 6.004], [6.899, 7.076, 1.628], [2.832, 4.215, 7.425], [9.069, 9.757, 9.821], [1.734, 5.459, 4.495], [1.972, 2.84, 2.353], [3.459, 2.268, 9.981]], "O": [[9.432, 1.499, 5.143], [7.491, 3.055, 6.886], [5.151, 0.369, 2.988], [6.124, 10.763, 5.66], [10.314, 0.896, 10.282], [3.772, 5.799, 4.387], [9.56, 8.445, 5.747], [4.494, 8.59, 4.218], [10.803, 9.045, 2.545], [0.999, 0.765, 6.755], [7.726, 0.321, 10.721], [5.706, 6.676, 10.484], [6.316, 0.523, 8.35], [3.262, 9.1, 6.794], [1.725, 5.727, 8.552], [0.214, 6.238, 0.745], [0.736, 8.593, 8.11], [5.126, 3.537, 0.365], [1.68, 2.968, 8.94], [10.121, 2.898, 7.629], [2.706, 9.203, 1.244], [1.949, 0.312, 9.409], [10.308, 3.597, 0.602], [8.016, 3.096, 9.673], [8.026, 10.665, 3.358], [1.101, 9.766, 5.052], [6.059, 8.313, 6.996], [6.933, 5.291, 8.461], [6.42, 5.671, 5.197], [2.95, 0.64, 4.568], [10.19, 6.407, 3.71], [8.637, 7.981, 8.78], [1.502, 3.934, 5.883], [7.504, 2.545, 1.687], [1.877, 7.324, 3.312], [3.942, 6.217, 7.228], [2.178, 0.931, 1.781], [7.616, 7.845, 3.484], [3.788, 0.756, 6.983], [8.143, 5.538, 0.94], [9.37, 0.137, 7.96], [5.496, 5.582, 2.406], [4.792, 0.899, 0.064], [4.365, 3.505, 8.585], [6.368, 2.603, 4.005], [9.853, 1.371, 2.116], [3.174, 6.687, 1.042], [9.315, 5.377, 6.404], [0.347, 9.143, 10.746], [4.53, 3.519, 5.813], [1.146, 6.916, 6.004], [5.509, 9.262, 9.606], [9.849, 5.565, 9.078], [8.469, 8.386, 0.66], [8.945, 3.91, 3.872], [2.888, 8.283, 9.494], [5.375, 8.533, 1.74], [2.443, 3.759, 0.521], [3.98, 3.213, 2.932], [0.748, 4.08, 3.308]], "Sn": [[8.945, 2.109, 0.372], [0.304, 8.078, 4.437], [8.308, 1.908, 3.498], [0.453, 1.441, 8.516], [1.298, 7.722, 1.401], [4.298, 8.187, 0.104], [5.254, 4.39, 4.088], [8.671, 4.241, 8.052], [5.113, 10.094, 7.296], [2.395, 7.409, 7.645]], "Zn": [[4.054, 7.144, 2.89], [3.972, 4.892, 1.112], [9.3, 6.733, 10.626], [8.824, 9.184, 2.406], [9.973, 4.769, 2.193], [5.781, 3.73, 7.36], [7.858, 1.302, 7.488]]}}, "run_times": ["r²SCAN response to a field in our DFT code, 4 runs (97 to 101 atoms): 26 to 34 s each on one H100."]}